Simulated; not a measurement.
{"formula": "Al2(SO4)(OH)3Cl·6H2O", "space_group": "C2/c", "property": "effective masses", "method": {"name": "r²SCAN+rVV10 without spin–orbit coupling or phonons, as the bare bands' conductivity masses, averaged over each edge's carriers at 300 K", "program": "The DFT code and BoltzTraP2 26.3.1", "known_error": "We have no test on bands as narrow as its holes', whose masses depend strongly on the functional, and whose real carriers often hop as small polarons, while in our tests the electrons' masses of 12 semiconductors were 8% off HSE06's."}, "notes": ["A carrier's mass is the harmonic mean over directions.", "The distance to the next band is the least at one k-point, among the states within 0.1 eV of the edge.", "A density-of-states mass gives the effective density of states at 300 K, and can lie under the conductivity mass where a band isn't parabolic.", "Values are capped at 50 mₑ. A heavier mass is only rough, and the interpolation's noise can make it far too light.", "The remaining notes are on the crystal's structure and ground state.", "The gap in r²SCAN+rVV10 is typically 20 to 30% too narrow, by our tests."], "values": {"electron_mass_mₑ": 0.51, "electron_masses_by_direction_mₑ": {"along b": 0.5, "at 7° from c": 0.51, "at 7° from the normal to the bc plane": 0.52}, "electron_density_of_states_mass_mₑ": 0.5, "effective_density_of_conduction_states_at_300_K_per_cm3": 8.9e+18, "conduction_bottom_at": "Γ", "distance_to_the_next_conduction_band_eV": 1.98, "hole_mass_mₑ": 18, "hole_masses_by_direction_mₑ": {"at 8° from the normal to the bc plane": 7.1, "at 8° from c": "over 50", "along b": "over 50"}, "hole_density_of_states_mass_mₑ": 16, "effective_density_of_valence_states_at_300_K_per_cm3": 1.5e+21, "valence_top_at": "Γ", "distance_to_the_next_valence_band_eV": 0.0}, "structure": {"cell": {"a": 11.848, "b": 15.985, "c": 7.348, "beta": 125.54}, "sites": [["Al", "8f", 0.1809, 0.1712, 0.3979], ["H", "4e", 0, 0.0706, 0.25], ["H", "8f", 0.0716, 0.2987, 0.4485], ["H", "8f", 0.109, 0.1534, 0.0022], ["H", "8f", 0.1149, 0.2505, 0.0426], ["H", "8f", 0.1485, 0.1034, 0.6905], ["H", "8f", 0.1912, 0.3709, 0.1854], ["H", "8f", 0.2045, 0.435, 0.7093], ["H", "8f", 0.2055, 0.4726, 0.5112], ["S", "4e", 0, 0.6021, 0.25], ["Cl", "4e", 0, 0.9315, 0.25], ["O", "4e", 0, 0.1316, 0.25], ["O", "8f", 0.0349, 0.3449, 0.9424], ["O", "8f", 0.1208, 0.4507, 0.8172], ["O", "8f", 0.1426, 0.28, 0.432], ["O", "8f", 0.1573, 0.1971, 0.1182], ["O", "8f", 0.218, 0.1239, 0.6693], ["O", "8f", 0.252, 0.4318, 0.6342]], "relaxed_in": "r²SCAN+rVV10", "starting_structure": "a calculated one from the Materials Project"}, "ground_state": {"method": "r²SCAN+rVV10", "program": "dft", "energy_above_hull_meV_per_atom": 0, "magnetic_order": "none"}, "notes_on_the_results": {"notes": ["Holes, whose edge lies at Γ: 7.14 mₑ at 8° from the normal to the bc plane, 52 at 8° from c and 110 along b, with a harmonic mean of 17.8. Their density-of-states mass, with all bands and valleys, is 15.6 mₑ. At the edge's own wavevector, the next band lies 0.04 eV lower. Among the states within 0.1 eV of the edge, that vertical distance falls to zero."]}, "run_times": {"this_property": ["r²SCAN+rVV10 single point with band energies, 5 runs (64 atoms, 3×3×3 k-mesh): from 18 s (bands at 34 k-points) to 69 s (bands at 142 k-points) on 16 vCPUs, summing to 4.2 min.", "BoltzTraP2, band interpolation and Boltzmann transport (64 atoms, 16 bands, 349 irreducible k-points): 5 s on 4 vCPUs (AMD EPYC).", "Together these used 67 vCPU-minutes."]}}